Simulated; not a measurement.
{"formula": "MgHgSe2", "space_group": "P3m1", "property": "point defect", "of": {"defect": "interstitial Se"}, "method": {"name": "HSE06 supercell at one k-point, with the atoms held where r²SCAN+rVV10 left them after a search in PBEsol, and corrected for its size", "program": "VASP 6.6.1, with our DFT code for the band gap and the permittivities, and pydefect 0.10.1 for the correction"}, "notes": ["Charges from +2 to −2 were calculated, in a supercell of 48 atoms whose images lie 11.0 Å apart. There, at one mean-value k-point, away from Γ, VASP relaxed 16 defect structures with PBEsol, and then, with r²SCAN+rVV10, the best at each charge that the defect held. A relaxation stops, often at its first step in the second functional, once it is predicted to gain under 4 meV more in the first or 8 meV in the second, and that gain is counted. One that runs out of steps may have up to 50 meV left. The size correction (after Kumagai and Oba) uses a static permittivity of 10.8 to 13.1 by axis.", "Each charge's spin was chosen at a k-point that splits degenerate levels, and in PBEsol unless another came close there, so a higher one may be the true one. Only its likeliest places were calculated, so a lower one may have been missed. Only the nearest neighbours are listed, so longer bonds may be left out.", "The remaining notes are on the crystal's structure and ground state.", "Without spin–orbit coupling, a narrow gap in r²SCAN+rVV10 of a compound of Sb, Te, Hg or Tl can be too wide as well as too narrow."], "caution": "Some of these results are doubtful; see the notes after them.", "structure": {"cell": {"a": 4.279, "c": 6.94}, "sites": [["Mg", "1a", 0, 0, 0], ["Hg", "1b", "1/3", "2/3", 0.4892], ["Se", "1a", 0, 0, 0.6283], ["Se", "1b", "1/3", "2/3", 0.106]], "relaxed_in": "r²SCAN+rVV10", "starting_structure": "a calculated one from the Open Quantum Materials Database"}, "values": {"host_band_gap_eV": 1.15, "stable_charges": [2, 1, 0], "transition_levels": [{"charges": "+2/+1", "above_valence_band_eV": 0.32, "below_conduction_band_eV": 0.82}, {"charges": "+1/0", "above_valence_band_eV": 0.44, "below_conduction_band_eV": 0.7}]}, "ground_state": {"method": "r²SCAN+rVV10", "program": "our DFT code", "energy_above_hull_meV_per_atom": 38, "magnetic_order": "none"}, "notes_on_the_results": {"notes": ["VASP then ran HSE06 on three of the defect's structures and on the perfect cell, with the atoms held. Those are the states that were stable in r²SCAN or might become so, and the hybrid hasn't tested any other charge. The valence-band top is the perfect cell's highest level, moved by r²SCAN's step from its k-point to the true top, and the gap of 1.1 eV is HSE06's by our DFT code. These values leave out spin–orbit coupling, which narrows the ground state's gap by 0.09 eV.", "As the Fermi level rises through the gap, the defect's charge goes from +2 to +1, then 0. (+2/+1) lies 0.32 eV above the valence-band top and 0.82 eV below the conduction-band bottom. (+1/0) lies 0.44 eV above the valence-band top and 0.70 eV below the conduction-band bottom. No negative state was found to be stable in the gap.", "Counting from the valence-band top, the study from r²SCAN+rVV10's energies, in the same gap, has (+2/+1) at 0.35 eV; (+1/0) at 0.42 eV.", "At a charge of 0, it has 1 Se at 2.40 Å, 1 Mg at 2.60 Å and 1 Hg at 2.63 Å, and one Se atom has moved 1.2 Å away from it. At a charge of +1, with one unpaired electron and 68% of the atoms' spin on two Se, it has 1 Se at 2.33 Å and 1 Hg at 2.72 Å, and one Se atom has moved 1.2 Å away from it. At a charge of +2, it has 3 Se at 2.40 to 2.73 Å.", "The charge +1 is stable by only 0.06 eV, which is within this method's error, so it may not be stable at all.", "Another form of this crystal is 3 meV per atom lower, so this one may be unstable to a distortion that this supercell can't hold."], "on_the_method": {"known_error": "This sort of defect wasn't checked systematically, but donors' levels deeper than 0.1 eV were 0.3 eV from measured ones on average, and anion vacancies' 0.5 eV."}}, "run_times": {"this_property": ["Our DFT code, r²SCAN single point, 2 runs (4 atoms): 5 s (108 k-points) and 10 s (450 k-points) on 4 vCPUs (AMD EPYC).", "Our DFT code, r²SCAN single point with band energies, 2 runs (4 atoms, 243 k-points): 5 s (bands at 4 k-points) and 13 s (bands at 173 k-points) on 4 vCPUs (AMD EPYC).", "Our DFT code, HSE06 single point (4 atoms, 196 k-points): 22 s on 16 vCPUs (AMD EPYC).", "Our DFT code, r²SCAN single point with band energies (4 atoms, 240 k-points, bands at 4 k-points): 7 s on 4 vCPUs (AMD EPYC).", "Our DFT code, r²SCAN DFPT Γ-point phonons, permittivity and Born charges with their ground state (4 atoms, 450 k-points, further k-points of its own for the field's response): 26 s on 16 vCPUs (AMD EPYC).", "pydefect, finite-size charge corrections, 17 runs: 2 to 3 s each on 4 vCPUs, summing to 35 s.", "Its runs, timed or not, include those on the perfect crystal, and the semilocal search for the defect's structures."]}}